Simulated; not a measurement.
{"material": "amorphous P₀.₇Si₀.₃O₂.₃₅ on 4H-SiC", "family": "amorphous insulators on GaN and silicon carbide", "design": {"channel": "4H-SiC", "host": "P", "guest": "Si", "share": 0.3, "nitrogen": 0}, "what": "one periodic stack of amorphous P₀.₇Si₀.₃O₂.₃₅ and 4H-SiC(0001), with two interfaces", "formula": "C120H24O85P22Si129", "method": "Quenched from the melt with the learned potential PET-MAD, and partly relaxed in r²SCAN with the channel's inner planes held. The barriers use this stack's line-up, HSE06 edges for the channel, and dielectric-dependent PBE0 edges for the vibrating glass. The channel is two mirrored halves, whose backs are capped with hydrogen and face each other across a gap.", "check_against_measurements": {"summary": "Barriers for holes were compared with 18 photoemission values from three groups, mostly of simple oxides on GaN. A change of insulator within one group's values was 0.63 eV off, against 1.03 eV for predicting no change, but among the metal oxides alone it was hardly better than predicting no change. Barriers for electrons failed the same check (1.6 eV off, no better than no change), and oxynitrides, the interface's own dipole and the other properties are unchecked.", "properties": {"barrier for holes": {"bar": "missed, with an error in a change of 0.63 eV, where 0.5 was allowed and predicting no change gives 1.03", "least_change_taken_as_resolved": "0.65 eV"}}, "failed": {"barrier for electrons": "an error in a change of 1.63 eV, against a bar of 0.50 and 1.60 for predicting no change"}}, "known_limit": "Against 12 measured cases on GaN and SiC, ten of this method's conduction edges were within about 0.8 eV, as often high as low. MgO's was about 3 eV too low, and that of an oxide of Al and Ti 1.5 eV too high. So a change in the barrier for electrons between insulators was no better than predicting none.", "caveats": ["By our own rule, a cell is partly crystallised if its cations' strongest Bragg peak is over half a perfect crystal's. Glassy ones have 0.15 to 0.4 of it, and some lie between.", "The hybrid's gaps of these glasses can miss those of real films by about 2 eV either way. Silica's is 9.9 eV against a measured 8.9 (Afanas'ev and Stesmans, 2000), and MgO's barriers on GaN are 2.3 eV for holes and 0.1 for electrons, against a measured 1.2 and 2.8 (Supardan and colleagues, 2019)."], "quench_ps": 13.8, "partly_crystallised": false, "strongest_bragg_peak_of_the_cations": 0.294, "barriers_ev": {"electrons": 3.588, "holes": 2.982}, "r2scan_gap_at_one_k_point_ev": 1.128, "largest_force_left_ev_angstrom": 0.088, "structure_from_learned_potential": {"lattice_angstrom": [[9.228, 5.328, 0.0], [-9.228, 5.328, 0.0], [0.0, 0.0, 48.782]], "sites_fractional": [["Si", 0.0007, 0.5039, 0.5617], ["Si", 0.1655, 0.833, 0.5612], ["Si", 0.9996, 0.0079, 0.5631], ["Si", 0.1605, 0.3303, 0.5623], ["Si", 0.3299, 0.6673, 0.5614], ["Si", 0.3319, 0.1681, 0.5605], ["Si", 0.503, 0.5053, 0.5613], ["Si", 0.6661, 0.8317, 0.5607], ["Si", 0.5028, 0.0047, 0.5622], ["Si", 0.6673, 0.3295, 0.5621], ["Si", 0.8285, 0.6679, 0.5613], ["Si", 0.8293, 0.1696, 0.5616], ["C", 0.1655, 0.668, 0.5474], ["C", 0.3333, 0.0011, 0.5495], ["C", 0.1663, 0.1681, 0.5485], ["C", 0.3312, 0.4991, 0.5502], ["C", 0.499, 0.8344, 0.5497], ["C", 0.5008, 0.3354, 0.5499], ["C", 0.6657, 0.6677, 0.5469], ["C", 0.8319, 0.0024, 0.5494], ["C", 0.6653, 0.1663, 0.5473], ["C", 0.8321, 0.5014, 0.5497], ["C", 0.9986, 0.8372, 0.5504], ["C", 0.9975, 0.3351, 0.5491], ["Si", 0.1663, 0.6667, 0.5096], ["Si", 0.3335, 0.0, 0.5103], ["Si", 0.1664, 0.1668, 0.51], ["Si", 0.3327, 0.4996, 0.5106], ["Si", 0.4999, 0.8338, 0.5104], ["Si", 0.5004, 0.3338, 0.5104], ["Si", 0.6665, 0.6667, 0.5093], ["Si", 0.8331, 0.0005, 0.5104], ["Si", 0.6666, 0.1665, 0.5097], ["Si", 0.8331, 0.5001, 0.5105], ["Si", 0.9996, 0.8342, 0.5107], ["Si", 0.9994, 0.3337, 0.5103], ["C", 0.1667, 0.5, 0.4974], ["C", 0.3333, 0.8333, 0.4974], ["C", 0.1667, 1.0, 0.4974], ["C", 0.3333, 0.3333, 0.4974], ["C", 0.5, 0.6667, 0.4974], ["C", 0.5, 0.1667, 0.4974], ["C", 0.6667, 0.5, 0.4974], ["C", 0.8333, 0.8333, 0.4974], ["C", 0.6667, 1.0, 0.4974], ["C", 0.8333, 0.3333, 0.4974], ["C", 0.0, 0.6667, 0.4974], ["C", 0.0, 0.1667, 0.4974], ["Si", 0.1667, 0.5, 0.4585], ["Si", 0.3333, 0.8333, 0.4585], ["Si", 0.1667, 1.0, 0.4585], ["Si", 0.3333, 0.3333, 0.4585], ["Si", 0.5, 0.6667, 0.4585], ["Si", 0.5, 0.1667, 0.4585], ["Si", 0.6667, 0.5, 0.4585], ["Si", 0.8333, 0.8333, 0.4585], ["Si", 0.6667, 1.0, 0.4585], ["Si", 0.8333, 0.3333, 0.4585], ["Si", 0.0, 0.6667, 0.4585], ["Si", 0.0, 0.1667, 0.4585], ["C", 0.1667, 0.6667, 0.4456], ["C", 0.3333, 0.0, 0.4456], ["C", 0.1667, 0.1667, 0.4456], ["C", 0.3333, 0.5, 0.4456], ["C", 0.5, 0.8333, 0.4456], ["C", 0.5, 0.3333, 0.4456], ["C", 0.6667, 0.6667, 0.4456], ["C", 0.8333, 0.0, 0.4456], ["C", 0.6667, 0.1667, 0.4456], ["C", 0.8333, 0.5, 0.4456], ["C", 0.0, 0.8333, 0.4456], ["C", 0.0, 0.3333, 0.4456], ["Si", 0.1667, 0.6667, 0.4069], ["Si", 0.3333, 0.0, 0.4069], ["Si", 0.1667, 0.1667, 0.4069], ["Si", 0.3333, 0.5, 0.4069], ["Si", 0.5, 0.8333, 0.4069], ["Si", 0.5, 0.3333, 0.4069], ["Si", 0.6667, 0.6667, 0.4069], ["Si", 0.8333, 0.0, 0.4069], ["Si", 0.6667, 0.1667, 0.4069], ["Si", 0.8333, 0.5, 0.4069], ["Si", 0.0, 0.8333, 0.4069], ["Si", 0.0, 0.3333, 0.4069], ["C", 1.0, 0.5, 0.3941], ["C", 0.1667, 0.8333, 0.3941], ["C", 0.0, 0.0, 0.3941], ["C", 0.1667, 0.3333, 0.3941], ["C", 0.3333, 0.6667, 0.3941], ["C", 0.3333, 0.1667, 0.3941], ["C", 0.5, 0.5, 0.3941], ["C", 0.6667, 0.8333, 0.3941], ["C", 0.5, 1.0, 0.3941], ["C", 0.6667, 0.3333, 0.3941], ["C", 0.8333, 0.6667, 0.3941], ["C", 0.8333, 0.1667, 0.3941], ["Si", 1.0, 0.5, 0.3553], ["Si", 0.1667, 0.8333, 0.3553], ["Si", 0.0, 0.0, 0.3553], ["Si", 0.1667, 0.3333, 0.3553], ["Si", 0.3333, 0.6667, 0.3553], ["Si", 0.3333, 0.1667, 0.3553], ["Si", 0.5, 0.5, 0.3553], ["Si", 0.6667, 0.8333, 0.3553], ["Si", 0.5, 1.0, 0.3553], ["Si", 0.6667, 0.3333, 0.3553], ["Si", 0.8333, 0.6667, 0.3553], ["Si", 0.8333, 0.1667, 0.3553], ["C", 0.1667, 0.6667, 0.3424], ["C", 0.3333, 0.0, 0.3424], ["C", 0.1667, 0.1667, 0.3424], ["C", 0.3333, 0.5, 0.3424], ["C", 0.5, 0.8333, 0.3424], ["C", 0.5, 0.3333, 0.3424], ["C", 0.6667, 0.6667, 0.3424], ["C", 0.8333, 0.0, 0.3424], ["C", 0.6667, 0.1667, 0.3424], ["C", 0.8333, 0.5, 0.3424], ["C", 0.0, 0.8333, 0.3424], ["C", 0.0, 0.3333, 0.3424], ["H", 0.1667, 0.6667, 0.3204], ["H", 0.3333, 0.0, 0.3204], ["H", 0.1667, 0.1667, 0.3204], ["H", 0.3333, 0.5, 0.3204], ["H", 0.5, 0.8333, 0.3204], ["H", 0.5, 0.3333, 0.3204], ["H", 0.6667, 0.6667, 0.3204], ["H", 0.8333, 0.0, 0.3204], ["H", 0.6667, 0.1667, 0.3204], ["H", 0.8333, 0.5, 0.3204], ["H", 0.0, 0.8333, 0.3204], ["H", 0.0, 0.3333, 0.3204], ["Si", 0.996, 0.4951, 0.999], ["Si", 0.1743, 0.8404, 0.9986], ["Si", 0.0059, 0.0067, 0.9988], ["Si", 0.1679, 0.3283, 0.9988], ["Si", 0.3387, 0.668, 0.9986], ["Si", 0.3368, 0.1664, 0.0025], ["Si", 0.5056, 0.4983, 0.0004], ["Si", 0.6626, 0.8301, 0.999], ["Si", 0.5013, 0.0041, 0.0017], ["Si", 0.6711, 0.3349, 0.0016], ["Si", 0.8386, 0.6705, 0.9995], ["Si", 0.8308, 0.1702, 0.0004], ["C", 0.1676, 0.666, 0.0098], ["C", 0.3346, 0.9997, 0.015], ["C", 0.1694, 0.1679, 0.0136], ["C", 0.3353, 0.4987, 0.0111], ["C", 0.5005, 0.8342, 0.0128], ["C", 0.5039, 0.3344, 0.0136], ["C", 0.669, 0.6678, 0.0125], ["C", 0.8326, 1.0, 0.0106], ["C", 0.6673, 0.1678, 0.0146], ["C", 0.8365, 0.5033, 0.0135], ["C", 0.0054, 0.8385, 0.0115], ["C", 0.0032, 0.3328, 0.0125], ["Si", 0.1667, 0.6666, 0.0506], ["Si", 0.333, 0.9995, 0.0525], ["Si", 0.1666, 0.1667, 0.0519], ["Si", 0.3333, 0.4995, 0.051], ["Si", 0.4999, 0.8332, 0.0516], ["Si", 0.5009, 0.3337, 0.0522], ["Si", 0.6671, 0.6669, 0.0515], ["Si", 0.833, 0.9998, 0.0509], ["Si", 0.6667, 0.1669, 0.0524], ["Si", 0.8342, 0.5009, 0.0518], ["Si", 0.0014, 0.8347, 0.051], ["Si", 0.0008, 0.3333, 0.0514], ["C", 0.1667, 0.5, 0.0644], ["C", 0.3333, 0.8333, 0.0644], ["C", 0.1667, 1.0, 0.0644], ["C", 0.3333, 0.3333, 0.0644], ["C", 0.5, 0.6667, 0.0644], ["C", 0.5, 0.1667, 0.0644], ["C", 0.6667, 0.5, 0.0644], ["C", 0.8333, 0.8333, 0.0644], ["C", 0.6667, 1.0, 0.0644], ["C", 0.8333, 0.3333, 0.0644], ["C", 0.0, 0.6667, 0.0644], ["C", 0.0, 0.1667, 0.0644], ["Si", 0.1667, 0.5, 0.1032], ["Si", 0.3333, 0.8333, 0.1032], ["Si", 0.1667, 1.0, 0.1032], ["Si", 0.3333, 0.3333, 0.1032], ["Si", 0.5, 0.6667, 0.1032], ["Si", 0.5, 0.1667, 0.1032], ["Si", 0.6667, 0.5, 0.1032], ["Si", 0.8333, 0.8333, 0.1032], ["Si", 0.6667, 1.0, 0.1032], ["Si", 0.8333, 0.3333, 0.1032], ["Si", 0.0, 0.6667, 0.1032], ["Si", 0.0, 0.1667, 0.1032], ["C", 0.1667, 0.6667, 0.1162], ["C", 0.3333, 0.0, 0.1162], ["C", 0.1667, 0.1667, 0.1162], ["C", 0.3333, 0.5, 0.1162], ["C", 0.5, 0.8333, 0.1162], ["C", 0.5, 0.3333, 0.1162], ["C", 0.6667, 0.6667, 0.1162], ["C", 0.8333, 0.0, 0.1162], ["C", 0.6667, 0.1667, 0.1162], ["C", 0.8333, 0.5, 0.1162], ["C", 0.0, 0.8333, 0.1162], ["C", 0.0, 0.3333, 0.1162], ["Si", 0.1667, 0.6667, 0.1549], ["Si", 0.3333, 0.0, 0.1549], ["Si", 0.1667, 0.1667, 0.1549], ["Si", 0.3333, 0.5, 0.1549], ["Si", 0.5, 0.8333, 0.1549], ["Si", 0.5, 0.3333, 0.1549], ["Si", 0.6667, 0.6667, 0.1549], ["Si", 0.8333, 0.0, 0.1549], ["Si", 0.6667, 0.1667, 0.1549], ["Si", 0.8333, 0.5, 0.1549], ["Si", 0.0, 0.8333, 0.1549], ["Si", 0.0, 0.3333, 0.1549], ["C", 1.0, 0.5, 0.1676], ["C", 0.1667, 0.8333, 0.1676], ["C", 0.0, 0.0, 0.1676], ["C", 0.1667, 0.3333, 0.1676], ["C", 0.3333, 0.6667, 0.1676], ["C", 0.3333, 0.1667, 0.1676], ["C", 0.5, 0.5, 0.1676], ["C", 0.6667, 0.8333, 0.1676], ["C", 0.5, 1.0, 0.1676], ["C", 0.6667, 0.3333, 0.1676], ["C", 0.8333, 0.6667, 0.1676], ["C", 0.8333, 0.1667, 0.1676], ["Si", 1.0, 0.5, 0.2065], ["Si", 0.1667, 0.8333, 0.2065], ["Si", 0.0, 0.0, 0.2065], ["Si", 0.1667, 0.3333, 0.2065], ["Si", 0.3333, 0.6667, 0.2065], ["Si", 0.3333, 0.1667, 0.2065], ["Si", 0.5, 0.5, 0.2065], ["Si", 0.6667, 0.8333, 0.2065], ["Si", 0.5, 1.0, 0.2065], ["Si", 0.6667, 0.3333, 0.2065], ["Si", 0.8333, 0.6667, 0.2065], ["Si", 0.8333, 0.1667, 0.2065], ["C", 0.1667, 0.6667, 0.2194], ["C", 0.3333, 0.0, 0.2194], ["C", 0.1667, 0.1667, 0.2194], ["C", 0.3333, 0.5, 0.2194], ["C", 0.5, 0.8333, 0.2194], ["C", 0.5, 0.3333, 0.2194], ["C", 0.6667, 0.6667, 0.2194], ["C", 0.8333, 0.0, 0.2194], ["C", 0.6667, 0.1667, 0.2194], ["C", 0.8333, 0.5, 0.2194], ["C", 0.0, 0.8333, 0.2194], ["C", 0.0, 0.3333, 0.2194], ["H", 0.1667, 0.6667, 0.2413], ["H", 0.3333, 0.0, 0.2413], ["H", 0.1667, 0.1667, 0.2413], ["H", 0.3333, 0.5, 0.2413], ["H", 0.5, 0.8333, 0.2413], ["H", 0.5, 0.3333, 0.2413], ["H", 0.6667, 0.6667, 0.2413], ["H", 0.8333, 0.0, 0.2413], ["H", 0.6667, 0.1667, 0.2413], ["H", 0.8333, 0.5, 0.2413], ["H", 0.0, 0.8333, 0.2413], ["H", 0.0, 0.3333, 0.2413], ["O", 0.3461, 0.1794, 0.8793], ["O", 0.9142, 0.0352, 0.6413], ["O", 0.2811, 0.4976, 0.721], ["Si", 0.3232, 0.0276, 0.6724], ["P", 0.8659, 0.7066, 0.9338], ["Si", 0.3391, 0.1958, 0.9125], ["O", 0.4054, 0.6699, 0.7808], ["O", 0.633, 0.9265, 0.7803], ["P", 0.9816, 0.3222, 0.6672], ["O", 0.0217, 0.5289, 0.5952], ["O", 0.8231, 0.3816, 0.828], ["O", 0.6884, 0.5066, 0.8526], ["P", 0.5799, 0.3011, 0.6583], ["P", 0.8669, 0.9676, 0.7424], ["O", 0.226, 0.2486, 0.7201], ["O", 0.3628, 0.6718, 0.965], ["O", 0.1955, 0.025, 0.6903], ["Si", 0.2191, 0.0343, 0.7775], ["O", 0.7209, 0.8871, 0.728], ["O", 0.1854, 0.155, 0.9255], ["O", 0.9793, 0.0004, 0.7197], ["O", 0.8498, 0.8316, 0.9271], ["O", 0.4728, 0.1754, 0.6788], ["O", 0.4981, 0.8566, 0.9263], ["P", 0.3194, 0.1772, 0.6256], ["O", 0.4448, 0.7727, 0.6472], ["O", 0.9621, 0.4614, 0.966], ["P", 0.0747, 0.1676, 0.9446], ["P", 0.6201, 0.8908, 0.7032], ["P", 0.7833, 0.0301, 0.6547], ["O", 0.6705, 0.3031, 0.5946], ["O", 0.0046, 0.037, 0.596], ["O", 0.1084, 0.0961, 0.7859], ["O", 0.9575, 0.4428, 0.6708], ["O", 0.1681, 0.3052, 0.9651], ["O", 0.8143, 0.1922, 0.9677], ["P", 0.5461, 0.5071, 0.9357], ["Si", 0.1671, 0.6709, 0.6067], ["P", 0.3092, 0.7437, 0.6594], ["O", 0.3673, 0.2701, 0.832], ["O", 0.4513, 0.3641, 0.921], ["O", 0.0256, 0.0356, 0.9656], ["Si", 0.1602, 0.0754, 0.7187], ["O", 0.605, 0.3768, 0.8066], ["P", 0.4994, 0.7533, 0.945], ["O", 0.9647, 0.1769, 0.9292], ["O", 0.2786, 0.6393, 0.8899], ["O", 0.351, 0.4053, 0.6777], ["O", 0.8421, 0.6751, 0.967], ["O", 0.3252, 0.0189, 0.8411], ["O", 0.7148, 0.9019, 0.6768], ["O", 0.2536, 0.6282, 0.6836], ["O", 0.6457, 0.2261, 0.6412], ["O", 0.4977, 0.7282, 0.705], ["O", 0.2931, 0.7433, 0.7316], ["O", 0.0845, 0.311, 0.6902], ["O", 0.2976, 0.0361, 0.6392], ["P", 0.4597, 0.3755, 0.8063], ["O", 0.3834, 0.0995, 0.789], ["O", 0.3287, 0.1647, 0.5948], ["O", 0.1751, 0.684, 0.64], ["O", 0.8015, 0.6684, 0.5947], ["O", 0.3752, 0.3384, 0.7812], ["O", 0.2981, 0.5547, 0.8402], ["O", 0.5535, 0.7741, 0.8246], ["P", 0.4079, 0.1781, 0.8513], ["O", 0.347, 0.1578, 0.9695], ["O", 0.5839, 0.0039, 0.7058], ["P", 0.6666, 0.6713, 0.6087], ["O", 0.8161, 0.1731, 0.5953], ["O", 0.9728, 0.6701, 0.924], ["O", 0.6976, 0.5551, 0.9266], ["O", 0.4957, 0.6178, 0.8676], ["Si", 0.3266, 0.9578, 0.8099], ["O", 0.6762, 0.026, 0.6346], ["O", 0.6891, 0.3363, 0.9682], ["O", 0.8022, 0.323, 0.9233], ["O", 0.6664, 0.8058, 0.5941], ["O", 0.3776, 0.075, 0.9235], ["P", 0.4648, 0.6225, 0.837], ["O", 0.6699, 0.6774, 0.6382], ["O", 0.498, 0.6196, 0.9285], ["O", 0.4114, 0.8741, 0.8088], ["O", 0.84, 0.1671, 0.674], ["O", 0.209, 0.8743, 0.9656], ["O", 0.1919, 0.1918, 0.6346], ["O", 0.4917, 0.0156, 0.9685], ["O", 0.8782, 0.0201, 0.8142], ["P", 0.3084, 0.5368, 0.8759], ["O", 0.6702, 0.4399, 0.6709], ["O", 0.2601, 0.3852, 0.8826], ["O", 0.633, 0.8072, 0.9655], ["O", 0.3079, 0.6669, 0.5947], ["O", 0.1677, 0.8145, 0.5947], ["P", 0.2468, 0.3703, 0.6996], ["O", 0.5176, 0.4835, 0.9668], ["Si", 0.6666, 0.1579, 0.6115], ["P", 0.3267, 0.6586, 0.7133], ["P", 0.7028, 0.4007, 0.8359], ["O", 0.209, 0.0203, 0.7445], ["O", 0.5012, 0.5294, 0.8177], ["P", 0.8191, 0.3281, 0.9526], ["O", 0.5687, 0.2315, 0.85], ["O", 0.1367, 0.3082, 0.595], ["O", 0.1634, 0.8852, 0.7957], ["O", 0.8806, 0.8815, 0.7671], ["O", 0.0297, 0.301, 0.6386], ["O", 0.4626, 0.3044, 0.6363], ["O", 0.9084, 0.1053, 0.7603], ["P", 0.5031, 0.8099, 0.7937], ["P", 0.9425, 0.0297, 0.7879], ["O", 0.5297, 0.5336, 0.5948], ["Si", 0.0444, 0.1748, 0.6183], ["Si", 0.3551, 0.0217, 0.9549], ["O", 0.5223, 0.0262, 0.5955], ["O", 0.3133, 0.874, 0.6753]]}, "structure_after_r2scan": {"lattice_angstrom": [[9.228, 5.328, 0.0], [-9.228, 5.328, 0.0], [0.0, 0.0, 48.782]], "sites_fractional": [["Si", 0.0004, 0.5019, 0.5615], ["Si", 0.1657, 0.8314, 0.5616], ["Si", 0.0001, 0.0069, 0.5631], ["Si", 0.161, 0.3296, 0.5623], ["Si", 0.3303, 0.666, 0.5614], ["Si", 0.332, 0.1666, 0.5607], ["Si", 0.5027, 0.5036, 0.5612], ["Si", 0.6662, 0.8303, 0.5609], ["Si", 0.5032, 0.0028, 0.5622], ["Si", 0.6674, 0.328, 0.5624], ["Si", 0.8288, 0.6665, 0.5614], ["Si", 0.8301, 0.1685, 0.5614], ["C", 0.1657, 0.6669, 0.5475], ["C", 0.3333, 0.9998, 0.5497], ["C", 0.1671, 0.1673, 0.5486], ["C", 0.3315, 0.4982, 0.5502], ["C", 0.4993, 0.8331, 0.5498], ["C", 0.5008, 0.3338, 0.5501], ["C", 0.666, 0.6665, 0.547], ["C", 0.832, 0.0009, 0.5495], ["C", 0.6656, 0.1654, 0.5474], ["C", 0.8319, 0.5001, 0.5499], ["C", 0.999, 0.836, 0.5507], ["C", 0.9981, 0.3341, 0.549], ["Si", 0.1664, 0.6665, 0.5097], ["Si", 0.3334, 0.9997, 0.5104], ["Si", 0.1665, 0.1666, 0.5101], ["Si", 0.3327, 0.4993, 0.5106], ["Si", 0.5, 0.8335, 0.5105], ["Si", 0.5004, 0.3335, 0.5105], ["Si", 0.6665, 0.6665, 0.5094], ["Si", 0.833, 0.0001, 0.5105], ["Si", 0.6666, 0.1663, 0.5097], ["Si", 0.833, 0.4997, 0.5106], ["Si", 0.9997, 0.8341, 0.5108], ["Si", 0.9995, 0.3335, 0.5103], ["C", 0.1667, 0.5, 0.4974], ["C", 0.3333, 0.8333, 0.4974], ["C", 0.1667, 1.0, 0.4974], ["C", 0.3333, 0.3333, 0.4974], ["C", 0.5, 0.6667, 0.4974], ["C", 0.5, 0.1667, 0.4974], ["C", 0.6667, 0.5, 0.4974], ["C", 0.8333, 0.8333, 0.4974], ["C", 0.6667, 1.0, 0.4974], ["C", 0.8333, 0.3333, 0.4974], ["C", 0.0, 0.6667, 0.4974], ["C", 0.0, 0.1667, 0.4974], ["Si", 0.1667, 0.5, 0.4585], ["Si", 0.3333, 0.8333, 0.4585], ["Si", 0.1667, 1.0, 0.4585], ["Si", 0.3333, 0.3333, 0.4585], ["Si", 0.5, 0.6667, 0.4585], ["Si", 0.5, 0.1667, 0.4585], ["Si", 0.6667, 0.5, 0.4585], ["Si", 0.8333, 0.8333, 0.4585], ["Si", 0.6667, 1.0, 0.4585], ["Si", 0.8333, 0.3333, 0.4585], ["Si", 0.0, 0.6667, 0.4585], ["Si", 0.0, 0.1667, 0.4585], ["C", 0.1667, 0.6667, 0.4456], ["C", 0.3333, 0.0, 0.4456], ["C", 0.1667, 0.1667, 0.4456], ["C", 0.3333, 0.5, 0.4456], ["C", 0.5, 0.8333, 0.4456], ["C", 0.5, 0.3333, 0.4456], ["C", 0.6667, 0.6667, 0.4456], ["C", 0.8333, 0.0, 0.4456], ["C", 0.6667, 0.1667, 0.4456], ["C", 0.8333, 0.5, 0.4456], ["C", 0.0, 0.8333, 0.4456], ["C", 0.0, 0.3333, 0.4456], ["Si", 0.1667, 0.6667, 0.4069], ["Si", 0.3333, 0.0, 0.4069], ["Si", 0.1667, 0.1667, 0.4069], ["Si", 0.3333, 0.5, 0.4069], ["Si", 0.5, 0.8333, 0.4069], ["Si", 0.5, 0.3333, 0.4069], ["Si", 0.6667, 0.6667, 0.4069], ["Si", 0.8333, 0.0, 0.4069], ["Si", 0.6667, 0.1667, 0.4069], ["Si", 0.8333, 0.5, 0.4069], ["Si", 0.0, 0.8333, 0.4069], ["Si", 0.0, 0.3333, 0.4069], ["C", 1.0, 0.5, 0.3941], ["C", 0.1667, 0.8333, 0.3941], ["C", 0.0, 0.0, 0.3941], ["C", 0.1667, 0.3333, 0.3941], ["C", 0.3333, 0.6667, 0.3941], ["C", 0.3333, 0.1667, 0.3941], ["C", 0.5, 0.5, 0.3941], ["C", 0.6667, 0.8333, 0.3941], ["C", 0.5, 1.0, 0.3941], ["C", 0.6667, 0.3333, 0.3941], ["C", 0.8333, 0.6667, 0.3941], ["C", 0.8333, 0.1667, 0.3941], ["Si", 1.0, 0.5, 0.3553], ["Si", 0.1667, 0.8333, 0.3553], ["Si", 0.0, 0.0, 0.3553], ["Si", 0.1667, 0.3333, 0.3553], ["Si", 0.3333, 0.6667, 0.3553], ["Si", 0.3333, 0.1667, 0.3553], ["Si", 0.5, 0.5, 0.3553], ["Si", 0.6667, 0.8333, 0.3553], ["Si", 0.5, 1.0, 0.3553], ["Si", 0.6667, 0.3333, 0.3553], ["Si", 0.8333, 0.6667, 0.3553], ["Si", 0.8333, 0.1667, 0.3553], ["C", 0.1667, 0.6667, 0.3424], ["C", 0.3333, 0.0, 0.3424], ["C", 0.1667, 0.1667, 0.3424], ["C", 0.3333, 0.5, 0.3424], ["C", 0.5, 0.8333, 0.3424], ["C", 0.5, 0.3333, 0.3424], ["C", 0.6667, 0.6667, 0.3424], ["C", 0.8333, 0.0, 0.3424], ["C", 0.6667, 0.1667, 0.3424], ["C", 0.8333, 0.5, 0.3424], ["C", 0.0, 0.8333, 0.3424], ["C", 0.0, 0.3333, 0.3424], ["H", 0.1667, 0.6667, 0.3204], ["H", 0.3333, 0.0, 0.3204], ["H", 0.1667, 0.1667, 0.3204], ["H", 0.3333, 0.5, 0.3204], ["H", 0.5, 0.8333, 0.3204], ["H", 0.5, 0.3333, 0.3204], ["H", 0.6667, 0.6667, 0.3204], ["H", 0.8333, 0.0, 0.3204], ["H", 0.6667, 0.1667, 0.3204], ["H", 0.8333, 0.5, 0.3204], ["H", 0.0, 0.8333, 0.3204], ["H", 0.0, 0.3333, 0.3204], ["Si", 0.9947, 0.494, 0.9992], ["Si", 0.1719, 0.8381, 0.9989], ["Si", 0.0033, 0.0044, 0.999], ["Si", 0.166, 0.3264, 0.9989], ["Si", 0.3366, 0.666, 0.9987], ["Si", 0.3351, 0.1645, 0.0025], ["Si", 0.5035, 0.4961, 0.0005], ["Si", 0.6602, 0.8278, 0.9991], ["Si", 0.4996, 0.002, 0.0018], ["Si", 0.6693, 0.3334, 0.0015], ["Si", 0.8362, 0.669, 0.9994], ["Si", 0.8293, 0.1686, 0.0005], ["C", 0.1662, 0.6645, 0.01], ["C", 0.3331, 0.9981, 0.0151], ["C", 0.1678, 0.166, 0.0136], ["C", 0.3338, 0.497, 0.0111], ["C", 0.4989, 0.8326, 0.0129], ["C", 0.5022, 0.3326, 0.0136], ["C", 0.6671, 0.6659, 0.0125], ["C", 0.8305, 0.9981, 0.0106], ["C", 0.6657, 0.1662, 0.0145], ["C", 0.835, 0.5023, 0.0134], ["C", 0.0031, 0.8365, 0.0116], ["C", 0.0019, 0.3316, 0.0125], ["Si", 0.1664, 0.6662, 0.0505], ["Si", 0.3328, 0.9993, 0.0525], ["Si", 0.1665, 0.1663, 0.0518], ["Si", 0.333, 0.4991, 0.0509], ["Si", 0.4997, 0.8331, 0.0515], ["Si", 0.5008, 0.3333, 0.052], ["Si", 0.6667, 0.6665, 0.0513], ["Si", 0.8324, 0.9993, 0.0508], ["Si", 0.6663, 0.1665, 0.0523], ["Si", 0.8338, 0.5007, 0.0516], ["Si", 0.0011, 0.8344, 0.0509], ["Si", 0.0006, 0.333, 0.0513], ["C", 0.1667, 0.5, 0.0644], ["C", 0.3333, 0.8333, 0.0644], ["C", 0.1667, 1.0, 0.0644], ["C", 0.3333, 0.3333, 0.0644], ["C", 0.5, 0.6667, 0.0644], ["C", 0.5, 0.1667, 0.0644], ["C", 0.6667, 0.5, 0.0644], ["C", 0.8333, 0.8333, 0.0644], ["C", 0.6667, 1.0, 0.0644], ["C", 0.8333, 0.3333, 0.0644], ["C", 0.0, 0.6667, 0.0644], ["C", 0.0, 0.1667, 0.0644], ["Si", 0.1667, 0.5, 0.1032], ["Si", 0.3333, 0.8333, 0.1032], ["Si", 0.1667, 1.0, 0.1032], ["Si", 0.3333, 0.3333, 0.1032], ["Si", 0.5, 0.6667, 0.1032], ["Si", 0.5, 0.1667, 0.1032], ["Si", 0.6667, 0.5, 0.1032], ["Si", 0.8333, 0.8333, 0.1032], ["Si", 0.6667, 1.0, 0.1032], ["Si", 0.8333, 0.3333, 0.1032], ["Si", 0.0, 0.6667, 0.1032], ["Si", 0.0, 0.1667, 0.1032], ["C", 0.1667, 0.6667, 0.1162], ["C", 0.3333, 0.0, 0.1162], ["C", 0.1667, 0.1667, 0.1162], ["C", 0.3333, 0.5, 0.1162], ["C", 0.5, 0.8333, 0.1162], ["C", 0.5, 0.3333, 0.1162], ["C", 0.6667, 0.6667, 0.1162], ["C", 0.8333, 0.0, 0.1162], ["C", 0.6667, 0.1667, 0.1162], ["C", 0.8333, 0.5, 0.1162], ["C", 0.0, 0.8333, 0.1162], ["C", 0.0, 0.3333, 0.1162], ["Si", 0.1667, 0.6667, 0.1549], ["Si", 0.3333, 0.0, 0.1549], ["Si", 0.1667, 0.1667, 0.1549], ["Si", 0.3333, 0.5, 0.1549], ["Si", 0.5, 0.8333, 0.1549], ["Si", 0.5, 0.3333, 0.1549], ["Si", 0.6667, 0.6667, 0.1549], ["Si", 0.8333, 0.0, 0.1549], ["Si", 0.6667, 0.1667, 0.1549], ["Si", 0.8333, 0.5, 0.1549], ["Si", 0.0, 0.8333, 0.1549], ["Si", 0.0, 0.3333, 0.1549], ["C", 1.0, 0.5, 0.1676], ["C", 0.1667, 0.8333, 0.1676], ["C", 0.0, 0.0, 0.1676], ["C", 0.1667, 0.3333, 0.1676], ["C", 0.3333, 0.6667, 0.1676], ["C", 0.3333, 0.1667, 0.1676], ["C", 0.5, 0.5, 0.1676], ["C", 0.6667, 0.8333, 0.1676], ["C", 0.5, 1.0, 0.1676], ["C", 0.6667, 0.3333, 0.1676], ["C", 0.8333, 0.6667, 0.1676], ["C", 0.8333, 0.1667, 0.1676], ["Si", 1.0, 0.5, 0.2065], ["Si", 0.1667, 0.8333, 0.2065], ["Si", 0.0, 0.0, 0.2065], ["Si", 0.1667, 0.3333, 0.2065], ["Si", 0.3333, 0.6667, 0.2065], ["Si", 0.3333, 0.1667, 0.2065], ["Si", 0.5, 0.5, 0.2065], ["Si", 0.6667, 0.8333, 0.2065], ["Si", 0.5, 1.0, 0.2065], ["Si", 0.6667, 0.3333, 0.2065], ["Si", 0.8333, 0.6667, 0.2065], ["Si", 0.8333, 0.1667, 0.2065], ["C", 0.1667, 0.6667, 0.2194], ["C", 0.3333, 0.0, 0.2194], ["C", 0.1667, 0.1667, 0.2194], ["C", 0.3333, 0.5, 0.2194], ["C", 0.5, 0.8333, 0.2194], ["C", 0.5, 0.3333, 0.2194], ["C", 0.6667, 0.6667, 0.2194], ["C", 0.8333, 0.0, 0.2194], ["C", 0.6667, 0.1667, 0.2194], ["C", 0.8333, 0.5, 0.2194], ["C", 0.0, 0.8333, 0.2194], ["C", 0.0, 0.3333, 0.2194], ["H", 0.1667, 0.6667, 0.2413], ["H", 0.3333, 0.0, 0.2413], ["H", 0.1667, 0.1667, 0.2413], ["H", 0.3333, 0.5, 0.2413], ["H", 0.5, 0.8333, 0.2413], ["H", 0.5, 0.3333, 0.2413], ["H", 0.6667, 0.6667, 0.2413], ["H", 0.8333, 0.0, 0.2413], ["H", 0.6667, 0.1667, 0.2413], ["H", 0.8333, 0.5, 0.2413], ["H", 0.0, 0.8333, 0.2413], ["H", 0.0, 0.3333, 0.2413], ["O", 0.3331, 0.1584, 0.8794], ["O", 0.9222, 0.0338, 0.6419], ["O", 0.2854, 0.4898, 0.7208], ["Si", 0.3091, 0.0159, 0.6728], ["P", 0.8581, 0.7058, 0.9334], ["Si", 0.3322, 0.1866, 0.9124], ["O", 0.3942, 0.642, 0.7809], ["O", 0.6063, 0.9091, 0.7812], ["P", 0.9869, 0.317, 0.6682], ["O", 0.0207, 0.5246, 0.5951], ["O", 0.8123, 0.3292, 0.8323], ["O", 0.6856, 0.4619, 0.8569], ["P", 0.5768, 0.2852, 0.6593], ["P", 0.8586, 0.9641, 0.743], ["O", 0.2207, 0.2384, 0.7231], ["O", 0.3587, 0.6686, 0.965], ["O", 0.1878, 0.0249, 0.6908], ["Si", 0.2017, 0.007, 0.7781], ["O", 0.7143, 0.8933, 0.7281], ["O", 0.1806, 0.1469, 0.926], ["O", 0.9713, 0.9953, 0.7204], ["O", 0.8316, 0.8241, 0.9266], ["O", 0.4659, 0.1558, 0.6786], ["O", 0.4945, 0.8484, 0.9257], ["P", 0.3188, 0.172, 0.6259], ["O", 0.444, 0.7959, 0.6484], ["O", 0.9608, 0.4607, 0.966], ["P", 0.0708, 0.1641, 0.9447], ["P", 0.6171, 0.8832, 0.7016], ["P", 0.7895, 0.0273, 0.6547], ["O", 0.6702, 0.2997, 0.595], ["O", 0.0063, 0.0371, 0.596], ["O", 0.1005, 0.0802, 0.7863], ["O", 0.9661, 0.4382, 0.6737], ["O", 0.1641, 0.3012, 0.9651], ["O", 0.8144, 0.192, 0.9677], ["P", 0.5406, 0.4988, 0.9357], ["Si", 0.166, 0.6654, 0.6067], ["P", 0.3009, 0.7409, 0.66], ["O", 0.367, 0.2497, 0.8324], ["O", 0.4478, 0.3539, 0.9213], ["O", 0.0194, 0.0324, 0.9657], ["Si", 0.1509, 0.0645, 0.7201], ["O", 0.609, 0.3476, 0.8093], ["P", 0.4947, 0.7461, 0.9449], ["O", 0.9631, 0.1748, 0.9288], ["O", 0.2654, 0.6145, 0.8869], ["O", 0.3595, 0.3847, 0.6805], ["O", 0.8385, 0.6765, 0.9668], ["O", 0.3007, 0.9896, 0.8417], ["O", 0.7202, 0.8981, 0.6765], ["O", 0.2608, 0.6202, 0.6828], ["O", 0.6449, 0.2154, 0.6415], ["O", 0.5038, 0.7172, 0.7041], ["O", 0.3021, 0.7364, 0.7309], ["O", 0.092, 0.3001, 0.6898], ["O", 0.2873, 0.0274, 0.6394], ["P", 0.4687, 0.3552, 0.8076], ["O", 0.3646, 0.0664, 0.79], ["O", 0.3286, 0.1609, 0.5952], ["O", 0.1701, 0.6684, 0.64], ["O", 0.8008, 0.6654, 0.595], ["O", 0.3907, 0.324, 0.7818], ["O", 0.2937, 0.5169, 0.839], ["O", 0.5407, 0.7495, 0.8241], ["P", 0.3936, 0.148, 0.8519], ["O", 0.3448, 0.1536, 0.9695], ["O", 0.5687, 0.9875, 0.7022], ["P", 0.6655, 0.6678, 0.6087], ["O", 0.8187, 0.1736, 0.5952], ["O", 0.9704, 0.6774, 0.9237], ["O", 0.6928, 0.5486, 0.9268], ["O", 0.4908, 0.5995, 0.8675], ["Si", 0.3006, 0.9232, 0.8107], ["O", 0.6849, 0.0235, 0.6341], ["O", 0.6878, 0.3343, 0.968], ["O", 0.8028, 0.3232, 0.9233], ["O", 0.6662, 0.8029, 0.5944], ["O", 0.3723, 0.0673, 0.9236], ["P", 0.4614, 0.5975, 0.8367], ["O", 0.6669, 0.6722, 0.6382], ["O", 0.4886, 0.6086, 0.9287], ["O", 0.3783, 0.8317, 0.81], ["O", 0.8443, 0.1624, 0.6746], ["O", 0.2049, 0.8707, 0.9659], ["O", 0.1968, 0.196, 0.6346], ["O", 0.4877, 0.0104, 0.9686], ["O", 0.8707, 0.0096, 0.8149], ["P", 0.3016, 0.512, 0.875], ["O", 0.6679, 0.42, 0.673], ["O", 0.2602, 0.3649, 0.8839], ["O", 0.6267, 0.8, 0.9656], ["O", 0.3077, 0.6635, 0.5947], ["O", 0.1674, 0.8103, 0.5951], ["P", 0.2509, 0.3568, 0.701], ["O", 0.5135, 0.4776, 0.9669], ["Si", 0.6684, 0.1543, 0.6113], ["P", 0.3335, 0.6501, 0.7125], ["P", 0.6961, 0.3559, 0.8396], ["O", 0.1937, 0.9977, 0.745], ["O", 0.5148, 0.5111, 0.8191], ["P", 0.8188, 0.3275, 0.9526], ["O", 0.5512, 0.1879, 0.8513], ["O", 0.1374, 0.308, 0.5951], ["O", 0.1386, 0.8567, 0.7962], ["O", 0.8673, 0.8724, 0.7671], ["O", 0.0303, 0.299, 0.6389], ["O", 0.4636, 0.2941, 0.637], ["O", 0.9025, 0.0996, 0.7615], ["P", 0.4826, 0.7833, 0.7941], ["P", 0.9349, 0.0193, 0.7887], ["O", 0.5291, 0.5305, 0.595], ["Si", 0.0477, 0.1748, 0.6183], ["Si", 0.3511, 0.0165, 0.955], ["O", 0.524, 0.0225, 0.5956], ["O", 0.2778, 0.8537, 0.6767]]}, "definitions": "The barrier for holes is the channel's valence edge less the insulator's, and that for electrons is the insulator's conduction edge less the channel's. By our own rule, the glass's valence edge passes over one filled level for every 20 anions, which in oxides usually puts it 0.2 to 0.7 eV under the highest, and with nitrogen can put it further. Its conduction edge passes over up to as many empty levels that are spread over fewer than ten atoms.", "run_times": ["r²SCAN and HSE06 on the channel's crystal (8 atoms): 8 s on 16 vCPUs (Intel Xeon).", "melt, quench and vibrations of the glass with PET-MAD, 6 runs (114 atoms): 2,326 to 2,442 s each on 4 vCPUs (AMD EPYC).", "r²SCAN relaxation of the glass in the DFT code, 5 runs (114 atoms): 423 to 877 s each on 16 vCPUs (AMD EPYC, Intel Xeon).", "levels of the glass in the DFT code, once with HSE06 and twice with dielectric-dependent PBE0, 5 runs (114 atoms): 280 to 1,039 s each on 16 vCPUs (AMD EPYC, Intel Xeon).", "r²SCAN relaxation of the glass in the DFT code, with no result: 3,830 s on 16 vCPUs (AMD EPYC).", "melt and quench of the insulator on the channel with PET-MAD, 10 runs (284 atoms): 1,264 to 2,350 s each on 16 vCPUs (AMD EPYC, Intel Xeon).", "r²SCAN relaxation of the stack in the DFT code, 10 runs (380 atoms): 287 to 740 s each on 16 vCPUs (AMD EPYC, Intel Xeon)."]}